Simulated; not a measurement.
{"formula": "AgBi2PtO6", "space_group": "R3", "property": "plasma frequency and Fermi velocity", "method": {"name": "r²SCAN", "program": "The DFT code and BoltzTraP2 26.3.1", "known_error": "In our tests on 28 metals, its plasma frequencies missed the measured ones by 13% in the median and were mostly too high, most of all in the magnets Fe and FeSn, at 1.7 and 2.6 times the measured."}, "notes": ["BoltzTraP2 interpolated the bands from 294 irreducible k-points. The sums over the Fermi surface are at 300 K, without spin–orbit coupling. The plasma frequency is Drude's, unscreened. All electrons are taken to have one mean free path λ, which isn't calculated. Correlations that make electrons heavier are left out."], "caution": "The crystal's structure or ground state is in some doubt; see the notes after the results.", "values": {"plasma_frequency_eV": 1.78, "rms_fermi_velocity_1e5_m_per_s": 1.98, "resistivity_times_mean_free_path_1e-16_ohm_m2": 31.9, "lowest_plasma_frequency_eV": 1.63, "highest_plasma_frequency_eV": 1.86, "resistivity_times_mean_free_path_along_best_axis_1e-16_ohm_m2": 31.0, "resistivity_times_mean_free_path_along_worst_axis_1e-16_ohm_m2": 33.9}, "structure": {"cell": {"a": 5.749, "c": 15.096}, "sites": [["Ag", "3a", 0, 0, 0], ["Bi", "3a", 0, 0, 0.219], ["Bi", "3a", 0, 0, 0.7371], ["Pt", "3a", 0, 0, 0.5318], ["O", "9b", 0.05, 0.3497, 0.1285], ["O", "9b", 0.0668, 0.6719, 0.2823]], "relaxed_in": "r²SCAN", "starting_structure": "a calculated one from the Alexandria database"}, "ground_state": {"method": "r²SCAN", "program": "dft", "energy_above_hull_meV_per_atom": 94, "magnetic_order": "none"}, "notes_on_the_results": {"notes": ["The plasma frequency is 1.86 eV in the ab plane and 1.63 along c, with a root mean square of 1.78. On their own k-mesh, these sums have 0.45 states per eV and atom at the Fermi level.", "The resistivity times λ is 31.0 × 10⁻¹⁶ Ω m² in the ab plane and 33.9 along c, with a harmonic mean of 31.9.", "The remaining notes are on the crystal's structure and ground state.", "The crystal's relaxation moved far from the starting structure."]}, "run_times": {"this_property": ["r²SCAN single point with band energies, 3 runs (10 atoms, 7×7×7 k-mesh): from 13 s (bands at 90 k-points) to 27 s (bands at 320 k-points) on 16 vCPUs (Intel Xeon), summing to 62 s.", "BoltzTraP2, band interpolation and Boltzmann transport, 2 runs (10 atoms, 2 bands): 2 s (90 irreducible k-points) and 2 s (294 irreducible k-points) on 4 vCPUs (AMD EPYC).", "Together these used 17 vCPU-minutes."]}}